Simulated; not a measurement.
{"formula": "MoSe2", "space_group": "P6_3/mmc", "property": "point defect", "of": {"defect": "Mo vacancy"}, "method": {"name": "HSE06 supercell at one k-point, with the atoms held where r²SCAN+rVV10 left them after a search in PBEsol, and corrected for its size", "program": "VASP 6.6.1, with our DFT code for the band gap and the permittivities, and pydefect 0.10.1 for the correction", "known_error": "This sort of defect wasn't checked systematically, but donors' levels deeper than 0.1 eV were 0.3 eV from measured ones on average, and anion vacancies' 0.5 eV."}, "notes": ["Charges from +2 to −4 were calculated, in a supercell of 54 atoms whose images lie 9.9 Å apart. There, at one mean-value k-point, away from Γ, VASP relaxed 50 defect structures with PBEsol, and then, with r²SCAN+rVV10, the best at each charge that the defect held. A relaxation stops, often at its first step in the second functional, once it is predicted to gain under 4 meV more in the first or 8 meV in the second, and that gain is counted. One that runs out of steps may have up to 50 meV left. The size correction (after Kumagai and Oba) uses a static permittivity of 6.5 to 16.3 by axis.", "VASP then ran HSE06 on six of the defect's structures and on the perfect cell, with the atoms held. Those are the states that were stable in r²SCAN or might become so, and the hybrid hasn't tested any other charge. The valence-band top is the perfect cell's highest level, moved by r²SCAN's step from its k-point to the true top, and the gap of 1.5 eV is HSE06's by our DFT code.", "At a charge of −2 or above, the vacancy's holes can bond the anions around it in many ways. So further starting structures brought those anions together, or moved one towards the empty site. The most promising new structures, if any, were also relaxed in r²SCAN+rVV10, and count where it finds them clearly lower. A still lower one isn't ruled out.", "Each charge's spin was chosen at a k-point that splits degenerate levels, and in PBEsol unless another came close there, so a higher one may be the true one.", "The remaining notes are on the crystal's structure and ground state.", "A real form can lie above another if it is made at high pressure or temperature. DFT can also misrank two forms, as r²SCAN puts rutile above anatase, and hcp Co above bcc."], "caution": "Some of these results are doubtful; see the notes after them.", "values": {"host_band_gap_eV": 1.48, "stable_charges": [1, 0, -1, -2], "further_charges_may_be_stable": true, "transition_levels": [{"charges": "+1/0", "above_valence_band_eV": 0.14, "below_conduction_band_eV": 1.33}, {"charges": "0/-1", "above_valence_band_eV": 0.46, "below_conduction_band_eV": 1.01}, {"charges": "-1/-2", "above_valence_band_eV": 1.14, "below_conduction_band_eV": 0.34}]}, "structure": {"cell": {"a": 3.309, "c": 13.224}, "sites": [["Mo", "2b", 0, 0, 0.25], ["Se", "4f", "1/3", "2/3", 0.1248]], "relaxed_in": "r²SCAN+rVV10", "starting_structure": "a calculated one from the Materials Project"}, "ground_state": {"method": "r²SCAN+rVV10", "program": "our DFT code", "energy_above_hull_meV_per_atom": 6, "magnetic_order": "none"}, "notes_on_the_results": {"notes": ["The perfect crystal gains by a distortion that a defect or a carrier set off in another calculation, so it is probably unstable at 0 K, and these numbers are for the undistorted form.", "A hybrid can put a charge's structures and spins in another order than r²SCAN+rVV10 does, and tends to favour bonds between anions. So any other one that r²SCAN+rVV10 had relaxed was to be repeated too, if by r²SCAN+rVV10's differences of energy it would come within 0.2 eV of being stable in HSE06, within 0.5 eV at a charge that HSE06 hadn't yet run, or within 0.8 eV where it has more such bonds than r²SCAN+rVV10's choice. That added eight runs, at a charge of +1, 0, −1, −2 and −3, but none of them changes the stable states.", "As the Fermi level rises through the gap, the defect's charge goes from +1 to 0, then −1, then −2. (+1/0) lies 0.14 eV above the valence-band top and 1.33 eV below the conduction-band bottom. (0/−1) lies 0.46 eV above the valence-band top and 1.01 eV below the conduction-band bottom. (−1/−2) lies 1.14 eV above the valence-band top and 0.34 eV below the conduction-band bottom.", "Counting from the valence-band top, the study from r²SCAN+rVV10's energies, in the same gap, has (+1/0) at 0.14 eV; (0/−1) at 0.46 eV; (−1/−2) at 1.06 eV; (−2/−3) at 1.28 eV.", "At a charge of −2, with two unpaired electrons and 81% of the atoms' spin on five Mo and two Se, its 6 nearest Se (at first 2.53 Å away) move by up to 0.1 Å outwards and 0.3 Å inwards. At a charge of −1, with three unpaired electrons and 74% of the atoms' spin on four Mo and two Se, its 6 nearest Se (at first 2.53 Å away) move by up to 0.2 Å inwards. At a charge of 0, with two unpaired electrons and 60% of the atoms' spin on four Mo, its 6 nearest Se (at first 2.53 Å away) move by up to 0.1 Å outwards and 0.3 Å inwards. At a charge of +1, with three unpaired electrons and 73% of the atoms' spin on two Mo and six Se, its 6 nearest Se (at first 2.53 Å away) move by up to 0.1 Å outwards and 0.2 Å inwards.", "These further numbers aren't settled. Another state at a charge of −3 isn't counted, since a carrier is held only weakly or loosely, and a distortion that wasn't calculated might trap it. If it is counted, then by HSE06's own states, at +1, 0, −1, −2, −3 and −4, (−2/−3) lies 0.01 eV below the conduction-band bottom.", "The remaining notes are on the crystal's structure and ground state.", "The crystal lies 6 meV per atom above another structure of this formula, one from the Materials Project in space group R3m.", "At its size, the gap in r²SCAN+rVV10 is typically 20 to 40% too narrow, by our tests, and can be under half the real one."]}, "run_times": {"this_property": ["Our DFT code, r²SCAN single point, 2 runs (6 atoms): 4 s (98 k-points) and 5 s (363 k-points) on 4 vCPUs (Intel Xeon).", "Our DFT code, r²SCAN single point with band energies, 4 runs (6 atoms): from 3 s (98 k-points, bands at 22 k-points) to 7 s (98 k-points, bands at 70 k-points) on 4 vCPUs, summing to 19 s.", "Our DFT code, HSE06 single point with band energies (6 atoms, 128 k-points, bands at 3 k-points): 32 s on 16 vCPUs (AMD EPYC).", "Our DFT code, r²SCAN DFPT Γ-point phonons, permittivity and Born charges with their ground state (6 atoms, 128 k-points, further k-points of its own for the field's response): 53 s on 4 vCPUs (AMD EPYC).", "pydefect, finite-size charge corrections, 61 runs: 2 to 3 s each on 4 vCPUs, summing to 2.3 min.", "Its runs, timed or not, include those on the perfect crystal, and the semilocal search for the defect's structures."]}}